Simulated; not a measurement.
{"formula": "Cd3ZnTe4", "space_group": "I-42m", "property": "point defect", "of": {"defect": "Te on Zn's site"}, "method": {"name": "HSE06 supercell at one k-point, with the atoms held where r²SCAN+rVV10 left them after a search in PBEsol, and corrected for its size", "program": "VASP 6.6.1, with our DFT code for the band gap and the permittivities, and pydefect 0.10.1 for the correction", "known_error": "This sort of defect wasn't checked systematically, but donors' levels deeper than 0.1 eV were 0.3 eV from measured ones on average, and anion vacancies' 0.5 eV."}, "notes": ["Charges from +4 to −2 were calculated, in a supercell of 48 atoms whose images lie 12.0 Å apart. There, at one mean-value k-point, away from Γ, VASP relaxed 25 defect structures with PBEsol, and then, with r²SCAN+rVV10, the best at each charge that the defect held. A relaxation stops, often at its first step in the second functional, once it is predicted to gain under 4 meV more in the first or 8 meV in the second, and that gain is counted. One that runs out of steps may have up to 50 meV left. The size correction (after Kumagai and Oba) uses a static permittivity of 10.4 to 10.5 by axis.", "Only the nearest neighbours are listed, so longer bonds may be left out.", "The remaining notes are on the crystal's structure and ground state.", "The gap in r²SCAN+rVV10 is typically 20 to 30% too narrow, by our tests.", "With spin–orbit coupling a gap in r²SCAN+rVV10 is usually too narrow, so it needn't be nearer the real one than the gap without."], "caution": "Some of these results are doubtful; see the notes after them.", "structure": {"cell": {"a": 6.409, "c": 12.79}, "sites": [["Cd", "2a", 0, 0, 0], ["Cd", "4d", 0, 0.5, 0.25], ["Zn", "2b", 0, 0, 0.5], ["Te", "8i", 0.2377, 0.2377, 0.3803]], "relaxed_in": "r²SCAN+rVV10", "starting_structure": "a calculated one from the Alexandria database"}, "values": {"host_band_gap_eV": 1.71, "stable_charges": [2, 1, 0, -2], "transition_levels": [{"charges": "+2/+1", "above_valence_band_eV": 0.22, "below_conduction_band_eV": 1.49}, {"charges": "+1/0", "above_valence_band_eV": 0.46, "below_conduction_band_eV": 1.25}, {"charges": "0/-2", "above_valence_band_eV": 1.41, "below_conduction_band_eV": 0.3}]}, "ground_state": {"method": "r²SCAN+rVV10", "program": "our DFT code", "energy_above_hull_meV_per_atom": 4, "magnetic_order": "none"}, "notes_on_the_results": {"notes": ["VASP then ran HSE06 on five of the defect's structures and on the perfect cell, with the atoms held. Those are the states that were stable in r²SCAN or might become so, and the hybrid hasn't tested any other charge. The valence-band top is the perfect cell's highest level, moved by r²SCAN's step from its k-point to the true top, and the gap of 1.7 eV is HSE06's by our DFT code. These values leave out spin–orbit coupling, which narrows the ground state's gap by 0.27 eV.", "As the Fermi level rises through the gap, the defect's charge goes from +2 to +1, then 0, then −2. (+2/+1) lies 0.22 eV above the valence-band top and 1.49 eV below the conduction-band bottom. (+1/0) lies 0.46 eV above the valence-band top and 1.25 eV below the conduction-band bottom. (0/−2) lies 1.41 eV above the valence-band top and 0.30 eV below the conduction-band bottom. It takes more than one electron at once (negative U), and there the charge −1 lies 0.10 eV higher.", "Counting from the valence-band top, the study from r²SCAN+rVV10's energies, in the same gap, has (+2/+1) at 0.13 eV; (+1/0) at 0.49 eV; (0/−2) at 1.28 eV.", "At a charge of +2, it has 4 Te at 2.92 to 2.95 Å, where Zn had 4 Te at 2.64 Å. At a charge of +1, with one unpaired electron and 86% of the atoms' spin on two Te, it has 4 Te at 2.92 to 3.35 Å, where Zn had 4 Te at 2.64 Å, and lies 0.7 Å off the site. At a charge of 0, it has 3 Te at 2.90 to 2.93 Å, where Zn had 4 Te at 2.64 Å (of which 1 Te is now 3.63 Å away), and lies 1.0 Å off the site. At a charge of −2, it has 2 Te at 2.87 to 3.11 Å and 2 Cd at 2.89 Å, where Zn had 4 Te at 2.64 Å (of which 2 Te are now 3.77 to 3.83 Å away), and lies 1.9 Å off the site, and one Te atom has moved 1.7 Å away from the defect's site.", "That near the valence-band top, and at so high a charge, (+2/+1) may not lie in the gap at all, given the error of the correction for the cell's size."]}, "run_times": {"this_property": ["Our DFT code, r²SCAN single point, 2 runs (8 atoms): 5 s (32 k-points) and 12 s (147 k-points) on 4 vCPUs (Intel Xeon).", "Our DFT code, r²SCAN single point with band energies, 3 runs (8 atoms): from 6 s (32 k-points, bands at 3 k-points) to 19 s (32 k-points, bands at 39 k-points) on 4 vCPUs, summing to 40 s.", "Our DFT code, HSE06 single point (8 atoms, 75 k-points): 46 s on 16 vCPUs (Intel Xeon).", "Our DFT code, r²SCAN DFPT Γ-point phonons, permittivity and Born charges with their ground state (8 atoms, 5×5×5 k-mesh, 7×7×7 k-mesh for the density and further k-points of its own for the field's response): 4.1 min on 4 vCPUs (Intel Xeon 6975P-C).", "pydefect, finite-size charge corrections, 27 runs: 1 to 4 s each on 4 vCPUs, summing to 60 s.", "Its runs, timed or not, include those on the perfect crystal, and the semilocal search for the defect's structures."]}}